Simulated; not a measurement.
{"formula": "CaH2", "space_group": "Pnma", "property": "relaxed structure and ground state", "method": {"name": "MS2", "program": "VASP 6.6.1", "in_general": "The crystal is relaxed with density functional theory in VASP, a plane-wave PAW code, using MS2, a meta-GGA functional, with spin. DFT starts from a learned potential's guess (PET-MAD or PET-OMat) where that lies near the starting structure, and from the starting structure too where the guess goes far. A few collinear magnetic orders are tried wherever a moment survives, and the relaxation keeps the starting symmetry unless such an order lowers it. All this is at 0 K, for perfectly ordered crystals, without zero-point energy, spin–orbit coupling, a Hubbard U or long-range dispersion forces. VASP gives the energies, forces and stresses, and our own optimiser moves the atoms and the cell, with the stress corrected for the finite cutoff. In our tests, runs on one structure settled in states up to 0.17 eV per atom apart, and volumes were up to 8% too small."}, "structure": {"cell": {"a": 5.884, "b": 3.557, "c": 6.757}, "sites": [["Ca", "4c", 0.2393, 0.25, 0.1106], ["H", "4c", 0.3555, 0.25, 0.4275], ["H", "4c", 0.474, 0.25, 0.8232]], "relaxed_in": "MS2", "starting_structure": "a measured one from the Crystallography Open Database", "before_relaxation": {"space_group": "Pnma", "cell": {"a": 5.97, "b": 3.602, "c": 6.834}, "sites": [["Ca", "4c", 0.2396, 0.25, 0.1099], ["H", "4c", 0.362, 0.25, 0.428], ["H", "4c", 0.471, 0.25, 0.828]]}}, "values": {"volume_Å3_per_atom": 11.78, "density_g_per_cm3": 1.98, "formation_energy_eV_per_atom": -0.69, "band_gap_eV": 3.53, "least_direct_gap_eV": 4.29, "magnetic_order": "none"}, "measured": ["Measured at 150 K: a = 5.970 Å, b = 3.602 Å and c = 6.834 Å (Lang et al., Journal of the American Chemical Society, 2010; COD 4103660). The relaxed volume is 3.8% smaller. In the measured cell, the relaxed fractional coordinates put every atom within 0.04 Å of its measured place."], "notes_on_the_results": {"notes": ["Relaxed CaH₂: space group Pnma, 12 atoms in the primitive cell, 11.78 Å³ per atom, 1.98 g/cm³", "Neighbours: Ca has 9 H at 2.24 to 2.61 Å. H1 has 4 Ca (2 at 2.24, 1 at 2.25 and 1 at 2.27 Å). H2 has 5 Ca (1 at 2.38, 2 at 2.49 and 2 at 2.61 Å). The shortest Ca–Ca distance is 3.49 Å.", "Formation energy: −0.690 eV per atom, from fcc Ca (space group Fm-3m) and H₂ molecules.", "Magnetism: no moments survive from a start with parallel spins.", "Band gap (MS2): 3.53 eV, indirect, from a point near k = (0.33, 0, 0) to a point near k = (0.43, 0.38, 0). The least direct gap is 4.29 eV, at a point near k = (0.22, 0, 0.33). Here k is in the reciprocal axes of the conventional cell."]}, "run_times": {"this_calculation": ["VASP, MS2 single point, 2 runs (12 atoms): 58 s (45 k-points, spin-polarised, light settings) and 1.8 min (144 k-points) on 4 vCPUs.", "The learned potential PET-OMat, finite-difference Hessian to precondition DFT's relaxation (12 atoms): 12 s on 4 vCPUs (AMD EPYC).", "VASP, MS2 relaxation (12 atoms, 45 k-points, 3 steps): 3.6 min on 4 vCPUs (Intel Xeon).", "VASP, MS2 single point with band energies (12 atoms, 60 k-points, bands at 139 k-points): 6.4 min on 4 vCPUs (AMD EPYC).", "Together these used 52 vCPU-minutes."]}}